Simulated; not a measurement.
{"material": "amorphous SiO₂/largely crystalline HfO₂ with an oxide layer of 75% Al and 25% P", "family": "dipole layers between amorphous silica and largely crystalline hafnia", "design": {"dopant": "Al", "codopant": "P", "share": 25}, "added_cations_1e14_per_cm2": {"Al": 5.44, "P": 1.81}, "method": "Learned potentials made this structure. NEP89 quenched the two films, and PET-MAD relaxed them, and then, with every mass set to 25 u, melted the middle of the stack at 5000 K, held it at 3200 K for 4.5 ps, cooled it to 1400 K in 9 ps and then to 100 K, and relaxed it. r²SCAN at 500 eV (PAW, Γ point, dipole correction) then relaxed it for up to 12 steps, towards 0.12 eV/Å. Atoms tagged 0 stayed where the potentials put them, and those tagged 2 moved as one body. The undoped stacks' and crystalline oxides' values were calculated beforehand in the DFT code, with the same PAW files. A threshold shift is the vacuum step of a blank, which is the same stack with a layer of HfO₂, less this stack's. In trials with P alone, no chain of bonds joined the silica to the hafnia in 3 of 16 cells. The shift of such a cell is that of two separate faces with the oxide between them, and not of a bonded gate stack.", "check_against_measurements": "This method missed its check: for six elements, differences between mean shifts were 0.32 V off, where 0.25 was allowed and predicting no change gives 0.44. That supports a large change's direction, and not its size. The other quantities are unchecked. Measured with Al alone, in other stacks: +40 mV for each 10¹⁴/cm² (Suarez-Segovia et al., IEEE Electron Device Letters), and +0.12 V for 0.56 nm of its oxide (Zheng et al., IEEE Transactions on Electron Devices, 2022). No measured shift was compared for P.", "limits": "There is no silicon channel, gate metal or fixed charge, and the layer was put at the interface by hand. The potentials have no explicit long-range electrostatics. PET-MAD's energies favour large dipoles more than r²SCAN's do, so it probably exaggerates differences between layers. The slab's free faces can set its gap. The melt's height is fixed by an assumed volume for each oxide, which the added thickness mostly repeats.", "note": "This is one small glass. Its step scatters from glass to glass by 0.6 to 1.2 V, depending on the layer, so only the mean of many is a prediction. A state's shares are as the DFT code divides it among the atoms, and another division would give other shares.", "zero_of_the_shifts": "The blank only adds HfO₂ to HfO₂, which should shift nothing, yet its vacuum step lies 0.26 ± 0.05 V from that of the stack with no layer, for an unknown cause. So the zero of these shifts is unsure by about that much, and those from the blank were mostly more negative than the measured ones.", "threshold_shift_of_all_cells_V": {"mean": 0.041, "standard_error": 0.094, "cells": 127, "mean_from_the_stack_with_no_layer": 0.302}, "r2SCAN": {"vacuum_step_hafnia_less_silica_eV": -1.435, "slab_gap_eV": 4.04, "highest_filled_state_shares": {"Si": 0.0, "O": 0.95, "Hf": 0.04, "P": 0.0, "Al": 0.01}, "lowest_empty_state_shares": {"Si": 0.0, "O": 0.45, "Hf": 0.54, "P": 0.0, "Al": 0.01}, "threshold_shift_V": -0.967, "largest_force_left_eV_per_angstrom": 0.085, "dopants": {"Al": {"effective_coordination_number": 3.88, "oxygen_bond_angstrom": 1.769, "share_of_its_oxygens_on_Si": 0.37, "share_of_its_oxygens_on_Hf": 0.47}, "P": {"effective_coordination_number": 3.99, "oxygen_bond_angstrom": 1.54, "share_of_its_oxygens_on_Si": 0.0, "share_of_its_oxygens_on_Hf": 0.5}}, "Si_O_Si_bridges": 44, "oxygens_on_one_Si": 8, "O_O_bonds": 0}, "structure_from_the_learned_potentials": {"cell_angstrom": [10.5, 10.5, 29.0], "elements": "Si O O O O O Si Si Si O O Si O O O O Si O Si O O Si Si O O O Si O O Si O O Si Si O Si O Si O O Si Si Si O O O O O Si O O O O O O O O O Si O O O Si O Si O Si O O O Si O Hf Hf Hf O O O O O O O O O O O O Hf Hf Hf O O Hf Hf Hf O Hf Hf O Hf Hf O O O O O Hf O O O Hf Hf O Hf O O O Hf O Hf O O O O O O O O Hf O O O O O O Hf Hf Hf O Hf O O O O P Al Al O Al O O Al O O P O O O O O Al Al O O O O", "tags": "1110001011101001010110000001010001111000110010010101001010110110100101012222112221122111111211222121212111221111211122122111122222122121222111221111111111111111111111", "positions_angstrom": [[9.811, 5.912, 11.157], [9.095, 5.237, 9.852], [3.815, 2.23, 10.956], [1.648, 9.165, 5.606], [3.771, 7.743, 5.228], [7.476, 1.032, 5.869], [2.63, 2.282, 12.024], [8.667, 5.42, 8.282], [0.171, 4.074, 16.142], [1.593, 1.058, 11.974], [6.13, 1.198, 10.353], [5.131, 8.196, 6.015], [10.064, 9.659, 12.448], [7.151, 5.95, 8.162], [3.136, 3.356, 7.171], [7.345, 8.667, 12.296], [9.757, 3.975, 6.259], [9.393, 5.296, 12.582], [4.71, 3.02, 7.143], [5.811, 3.924, 10.98], [2.003, 4.336, 9.302], [0.182, 9.459, 6.222], [2.316, 7.725, 5.924], [6.136, 0.165, 7.891], [9.752, 8.157, 5.884], [8.655, 4.036, 7.448], [6.038, 0.501, 6.331], [1.973, 9.21, 11.19], [9.465, 2.635, 5.454], [2.104, 4.855, 10.829], [4.958, 1.707, 6.205], [1.26, 6.576, 5.505], [10.224, 6.617, 6.069], [3.507, 9.025, 10.703], [3.254, 2.295, 13.547], [5.253, 2.572, 10.273], [5.635, 0.694, 14.145], [5.891, 5.716, 7.173], [1.317, 1.88, 8.473], [0.708, 3.971, 6.977], [5.7, 10.405, 9.421], [5.168, 5.31, 11.618], [0.189, 0.71, 8.631], [9.818, 6.382, 7.641], [9.135, 7.697, 13.909], [0.458, 9.828, 7.798], [9.933, 0.17, 5.506], [4.077, 10.199, 9.715], [9.016, 1.282, 6.222], [1.762, 3.618, 11.827], [6.062, 6.858, 5.999], [10.458, 0.264, 10.151], [9.345, 1.273, 7.843], [4.539, 5.926, 8.065], [3.506, 7.643, 9.864], [2.402, 7.455, 7.534], [9.384, 7.494, 11.161], [9.585, 5.311, 5.331], [0.776, 10.274, 11.452], [3.606, 5.345, 11.152], [4.741, 8.423, 7.586], [4.649, 8.792, 11.856], [8.936, 8.365, 12.434], [5.104, 2.772, 8.687], [6.114, 8.238, 11.326], [5.697, 9.625, 5.508], [1.774, 3.389, 8.042], [0.939, 5.941, 11.012], [5.662, 4.224, 6.573], [5.234, 5.315, 13.208], [3.788, 7.325, 8.341], [6.413, 9.039, 9.937], [4.373, 4.614, 23.332], [7.873, 9.866, 23.35], [6.122, 1.949, 22.236], [7.873, 0.834, 21.958], [4.71, 10.211, 17.444], [10.271, 10.217, 19.578], [6.124, 8.572, 23.72], [4.374, 3.361, 21.748], [7.876, 8.616, 21.765], [7.646, 4.618, 17.755], [6.135, 7.389, 20.087], [6.12, 5.761, 23.765], [6.119, 0.515, 23.772], [0.665, 1.045, 14.442], [4.749, 7.719, 17.877], [10.11, 10.015, 14.78], [2.879, 0.762, 17.823], [6.219, 6.252, 18.057], [8.116, 0.067, 14.3], [4.373, 0.833, 21.95], [7.531, 3.293, 16.273], [1.134, 3.342, 19.463], [4.372, 9.868, 23.347], [0.872, 0.835, 21.951], [0.872, 4.615, 23.338], [7.651, 3.552, 19.592], [4.375, 8.613, 21.764], [6.152, 0.777, 18.462], [7.871, 4.613, 23.336], [2.697, 4.563, 19.285], [2.623, 0.518, 23.768], [5.87, 4.724, 19.486], [2.639, 7.475, 20.156], [6.211, 2.2, 20.102], [2.624, 7.204, 22.245], [9.619, 3.322, 23.711], [1.07, 1.858, 18.021], [7.903, 10.23, 18.522], [4.265, 3.484, 19.681], [0.9, 8.558, 19.622], [9.626, 8.574, 23.721], [4.279, 8.653, 19.639], [9.612, 2.736, 19.828], [7.734, 7.424, 18.006], [7.873, 6.089, 21.952], [9.622, 1.952, 22.24], [9.815, 10.385, 16.622], [9.624, 7.205, 22.246], [2.624, 5.762, 23.765], [2.679, 9.896, 19.315], [9.576, 7.584, 20.219], [1.448, 3.631, 15.33], [2.622, 2.129, 20.118], [2.624, 3.322, 23.703], [0.868, 3.362, 21.754], [9.624, 0.517, 23.772], [2.623, 1.951, 22.234], [7.872, 3.362, 21.751], [5.81, 9.971, 19.885], [9.622, 5.762, 23.766], [0.874, 6.086, 21.952], [6.416, 9.233, 15.565], [0.873, 8.612, 21.764], [7.868, 8.538, 19.621], [0.873, 9.869, 23.347], [6.123, 7.204, 22.244], [6.122, 3.32, 23.705], [9.592, 0.917, 18.239], [4.456, 2.117, 18.212], [3.283, 1.526, 15.874], [4.374, 6.087, 21.947], [2.623, 8.574, 23.718], [6.779, 0.119, 15.016], [1.954, 2.071, 14.854], [9.074, 5.896, 14.193], [7.773, 2.192, 18.115], [4.609, 1.993, 14.772], [5.649, 3.351, 15.237], [5.633, 6.023, 16.173], [0.696, 6.377, 17.016], [0.325, 7.66, 18.017], [2.131, 7.033, 16.244], [2.27, 8.48, 15.727], [7.711, 4.902, 14.822], [10.23, 5.607, 15.581], [2.095, 9.595, 16.783], [1.196, 8.698, 14.659], [6.867, 1.149, 16.2], [5.906, 5.092, 14.752], [4.952, 8.743, 16.441], [9.476, 2.998, 16.089], [3.714, 8.594, 15.205], [5.999, 6.628, 11.098], [0.548, 4.646, 17.66]]}, "structure_after_r2SCAN": {"cell_angstrom": [10.5, 10.5, 29.0], "elements": "Si O O O O O Si Si Si O O Si O O O O Si O Si O O Si Si O O O Si O O Si O O Si Si O Si O Si O O Si Si Si O O O O O Si O O O O O O O O O Si O O O Si O Si O Si O O O Si O Hf Hf Hf O O O O O O O O O O O O Hf Hf Hf O O Hf Hf Hf O Hf Hf O Hf Hf O O O O O Hf O O O Hf Hf O Hf O O O Hf O Hf O O O O O O O O Hf O O O O O O Hf Hf Hf O Hf O O O O P Al Al O Al O O Al O O P O O O O O Al Al O O O O", "tags": "1110001011101001010110000001010001111000110010010101001010110110100101012222112221122111111211222121212111221111211122122111122222122121222111221111111111111111111111", "positions_angstrom": [[9.83, 5.931, 11.152], [9.103, 5.251, 9.852], [3.846, 2.248, 10.98], [1.648, 9.165, 5.606], [3.771, 7.743, 5.228], [7.476, 1.032, 5.869], [2.659, 2.3, 12.045], [8.667, 5.42, 8.282], [0.205, 4.14, 16.177], [1.619, 1.078, 11.982], [6.156, 1.214, 10.35], [5.131, 8.196, 6.015], [10.094, 9.685, 12.455], [7.151, 5.95, 8.162], [3.136, 3.356, 7.171], [7.38, 8.679, 12.291], [9.757, 3.975, 6.259], [9.411, 5.322, 12.581], [4.71, 3.02, 7.143], [5.836, 3.946, 10.96], [2.017, 4.323, 9.312], [0.182, 9.459, 6.222], [2.316, 7.725, 5.924], [6.136, 0.165, 7.891], [9.752, 8.157, 5.884], [8.655, 4.036, 7.448], [6.038, 0.501, 6.331], [2.001, 9.234, 11.202], [9.465, 2.635, 5.454], [2.126, 4.86, 10.833], [4.958, 1.707, 6.205], [1.26, 6.576, 5.505], [10.224, 6.617, 6.069], [3.53, 9.032, 10.707], [3.278, 2.326, 13.571], [5.274, 2.586, 10.272], [5.664, 0.745, 14.189], [5.891, 5.716, 7.173], [1.317, 1.88, 8.473], [0.708, 3.971, 6.977], [5.718, 10.42, 9.426], [5.193, 5.324, 11.612], [0.189, 0.71, 8.631], [9.818, 6.382, 7.641], [9.165, 7.715, 13.906], [0.458, 9.828, 7.798], [9.933, 0.17, 5.506], [4.099, 10.208, 9.72], [9.016, 1.282, 6.222], [1.791, 3.636, 11.846], [6.062, 6.858, 5.999], [10.479, 0.27, 10.155], [9.345, 1.273, 7.843], [4.539, 5.926, 8.065], [3.512, 7.655, 9.863], [2.402, 7.455, 7.534], [9.422, 7.518, 11.16], [9.585, 5.311, 5.331], [0.803, 10.295, 11.459], [3.628, 5.359, 11.149], [4.741, 8.423, 7.586], [4.678, 8.799, 11.854], [8.973, 8.386, 12.436], [5.104, 2.772, 8.687], [6.145, 8.253, 11.325], [5.697, 9.625, 5.508], [1.774, 3.389, 8.042], [0.956, 5.943, 11.003], [5.662, 4.224, 6.573], [5.278, 5.316, 13.202], [3.788, 7.325, 8.341], [6.438, 9.056, 9.936], [4.364, 4.71, 23.383], [7.864, 9.963, 23.401], [6.114, 2.046, 22.286], [7.864, 0.931, 22.009], [4.761, 10.292, 17.457], [10.493, 10.405, 19.519], [6.116, 8.669, 23.77], [4.365, 3.458, 21.798], [7.868, 8.712, 21.816], [7.693, 4.714, 17.796], [6.109, 7.412, 20.138], [6.112, 5.858, 23.816], [6.111, 0.612, 23.822], [0.684, 1.118, 14.456], [4.736, 7.771, 17.891], [10.126, 10.097, 14.796], [2.905, 0.83, 17.873], [6.218, 6.311, 18.065], [8.133, 0.095, 14.309], [4.364, 0.93, 22.001], [7.559, 3.371, 16.32], [1.152, 3.428, 19.487], [4.364, 9.965, 23.398], [0.864, 0.932, 22.002], [0.864, 4.712, 23.389], [7.652, 3.63, 19.63], [4.366, 8.71, 21.815], [6.192, 0.837, 18.499], [7.862, 4.71, 23.387], [2.721, 4.636, 19.324], [2.614, 0.615, 23.819], [5.867, 4.772, 19.486], [2.633, 7.552, 20.2], [6.223, 2.258, 20.155], [2.616, 7.3, 22.296], [9.61, 3.418, 23.762], [1.133, 1.99, 18.009], [8.002, 10.366, 18.667], [4.268, 3.543, 19.731], [0.9, 8.65, 19.658], [9.617, 8.671, 23.772], [4.287, 8.675, 19.684], [9.625, 2.832, 19.841], [7.671, 7.566, 18.024], [7.865, 6.186, 22.003], [9.613, 2.049, 22.29], [9.833, 10.49, 16.628], [9.616, 7.302, 22.297], [2.616, 5.859, 23.816], [2.767, 9.978, 19.365], [9.557, 7.741, 20.262], [1.474, 3.692, 15.357], [2.618, 2.217, 20.169], [2.615, 3.419, 23.754], [0.859, 3.458, 21.804], [9.615, 0.614, 23.823], [2.614, 2.048, 22.285], [7.864, 3.459, 21.801], [5.885, 9.962, 19.877], [9.614, 5.859, 23.816], [0.866, 6.183, 22.002], [6.437, 9.278, 15.595], [0.864, 8.709, 21.815], [7.798, 8.627, 19.667], [0.864, 9.965, 23.397], [6.115, 7.301, 22.295], [6.113, 3.417, 23.756], [9.643, 1.043, 18.243], [4.476, 2.159, 18.279], [3.305, 1.584, 15.904], [4.365, 6.184, 21.998], [2.614, 8.671, 23.769], [6.808, 0.163, 15.053], [1.976, 2.132, 14.887], [9.106, 5.925, 14.194], [7.755, 2.293, 18.143], [4.629, 2.038, 14.802], [5.679, 3.387, 15.264], [5.659, 6.041, 16.186], [0.692, 6.456, 17.035], [0.33, 7.726, 18.056], [2.132, 7.1, 16.27], [2.286, 8.55, 15.776], [7.743, 4.942, 14.835], [10.25, 5.661, 15.596], [2.126, 9.651, 16.847], [1.214, 8.79, 14.709], [6.937, 1.182, 16.238], [5.936, 5.12, 14.758], [4.967, 8.818, 16.474], [9.504, 3.065, 16.167], [3.725, 8.661, 15.243], [6.024, 6.645, 11.097], [0.58, 4.737, 17.681]]}, "run_times": ["melt and quench of 2 cells with the learned potential PET-MAD, 64 runs (166 atoms): 2,057 to 5,194 s each on 4 vCPUs (AMD EPYC, Intel Xeon).", "r²SCAN relaxation, 127 runs (166 atoms): 99 to 726 s each on 16 vCPUs (AMD EPYC, Intel Xeon).", "HSE06 single point, 4 runs (166 atoms): 439 to 823 s each on 16 vCPUs (AMD EPYC, Intel Xeon)."]}